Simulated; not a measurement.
{"formula": "Ga2TeSe4", "space_group": "I4/m", "property": "infrared spectrum", "method": {"name": "r²SCAN+rVV10, from the harmonic vibrations at Γ and the Born charges, with the response to a field in r²SCAN", "program": "dft", "known_error": "In our tests of r²SCAN on 200 measured infrared and Raman lines of 41 crystals, half of the frequencies were within 1.6% and nine in ten within 7%, soft ones worst, but no intensity was compared with a measurement."}, "notes": ["By symmetry, the optical modes are 2Ag + 3Bg + 2Eg, seen in Raman spectra alone; 2Au + 3Eu, seen in infrared spectra alone; and Bu, seen in neither.", "Only a few kinds of bond are examined in naming a mode's motion, so it may also stretch others.", "The lines are at their harmonic, transverse frequencies. Stability away from Γ wasn't calculated. Intensities are areas, averaged over directions and for a mole of the formula as it's written. A relative one has the largest as 100, and is null where symmetry forbids the line. Brackets give the direction of the field that is absorbed. Only the main shares of the kinetic energy are given.", "The values leave out spin–orbit coupling.", "The remaining notes are on the crystal's structure and ground state.", "The gap in r²SCAN+rVV10 is typically 20 to 30% too narrow, by our tests."], "structure": {"cell": {"a": 7.509, "c": 6.402}, "sites": [["Ga", "4d", 0, 0.5, 0.25], ["Te", "2a", 0, 0, 0], ["Se", "8h", 0.1769, 0.3329, 0]], "relaxed_in": "r²SCAN+rVV10", "starting_structure": "a calculated one, made by putting other elements into a structure from the Materials Project or the Crystallography Open Database and relaxing it with the learned potential PET-OMat"}, "values": {"infrared_active_lines": 5, "strongest_line_cm-1": 120, "its_intensity_km_per_mol": 832, "total_intensity_km_per_mol": 2028, "highest_polar_longitudinal_frequency_cm-1": 269, "lines": [{"frequency_cm-1": 84, "symmetry": "Eg", "relative_intensity": null, "raman_active": true, "kinetic_energy": "Ga 55%, Se 45%"}, {"frequency_cm-1": 91, "symmetry": "Eu (⊥ c)", "relative_intensity": 19, "raman_active": false, "kinetic_energy": "Te 51%, Se 32%, Ga 17%"}, {"frequency_cm-1": 105, "symmetry": "Au (∥ c)", "relative_intensity": 2, "raman_active": false, "kinetic_energy": "Te 77%"}, {"frequency_cm-1": 120, "symmetry": "Eu (⊥ c)", "relative_intensity": 100, "raman_active": false, "kinetic_energy": "Se 71%, Te 24%"}, {"frequency_cm-1": 127, "symmetry": "Bg", "relative_intensity": null, "raman_active": true, "kinetic_energy": "Se 90%"}, {"frequency_cm-1": 130, "symmetry": "Ag", "relative_intensity": null, "raman_active": true, "kinetic_energy": "Se 100%"}, {"frequency_cm-1": 163, "symmetry": "Bg", "relative_intensity": null, "raman_active": true, "kinetic_energy": "Se 71%, Ga 29%"}, {"frequency_cm-1": 170, "symmetry": "Bu", "relative_intensity": null, "raman_active": false, "kinetic_energy": "Se 100%"}, {"frequency_cm-1": 204, "symmetry": "Ag", "relative_intensity": null, "raman_active": true, "kinetic_energy": "Se 100%"}, {"frequency_cm-1": 211, "symmetry": "Eg", "relative_intensity": null, "raman_active": true, "kinetic_energy": "Se 55%, Ga 45%", "motion": "stretches Ga–Se"}, {"frequency_cm-1": 233, "symmetry": "Au (∥ c)", "relative_intensity": 54, "raman_active": false, "kinetic_energy": "Ga 63%, Se 35%", "motion": "stretches Ga–Se"}, {"frequency_cm-1": 238, "symmetry": "Eu (⊥ c)", "relative_intensity": 69, "raman_active": false, "kinetic_energy": "Ga 54%, Se 43%", "motion": "stretches Ga–Se"}, {"frequency_cm-1": 289, "symmetry": "Bg", "relative_intensity": null, "raman_active": true, "kinetic_energy": "Ga 61%, Se 39%", "motion": "stretches Ga–Se"}]}, "ground_state": {"method": "r²SCAN+rVV10", "program": "dft", "energy_above_hull_meV_per_atom": 0, "magnetic_order": "none"}, "notes_on_the_results": {"notes": ["The Born charges, as means over directions and each element's atoms, are 2.74 for Ga, 3.15 for Te and −2.16 for Se. A line's dipole needn't follow from the mean Born charges, since their principal values run from 2.36 to 3.48 for Ga, from −0.53 to 4.99 for Te and from −3.72 to −1.14 for Se."]}, "run_times": {"this_property": ["r²SCAN+rVV10 finite-difference Γ-point phonons with their ground state (7 atoms, 96 k-points): 23 s on 16 vCPUs (AMD EPYC).", "r²SCAN DFPT permittivity and Born charges with their ground state (7 atoms, 96 k-points, further k-points of its own for the field's response): 13 s on 16 vCPUs (AMD EPYC).", "Together these used 9.6 vCPU-minutes."]}}